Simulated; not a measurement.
{"formula": "V2P2O7", "space_group": "C2/m", "property": "Bader charges", "method": {"name": "r²SCAN+U (U = 1 eV on V), with Bader's analysis of the density", "program": "our DFT code", "known_error": "In our tests on over 100 crystals, our DFT code's and VASP's mean charges of an element differed by 0.01 e in the median, and by about 0.3 e at most, in perchlorates, where our DFT code's match a calculation with all the electrons."}, "notes": ["Sites are numbered by element in the order of the structure's list, and are given only where an element's atoms differ by 0.05 e or more.", "A Bader charge is not an oxidation state: in a salt it's usually smaller, and in an alloy it also counts how the atoms share the space.", "Our own script averages the atoms' charges, and gives any maximum of the density on a bond between two like atoms of a non-metal or metalloid to those atoms.", "The remaining notes are on the crystal's structure and ground state.", "In our tests on oxides, the gap in r²SCAN with a U missed measured ones by 0.5 eV on average, and was about as often too wide as too narrow.", "r²SCAN+U can choose the wrong magnetic order, or give one to a crystal that really has none."], "caution": "The crystal's structure or ground state is in some doubt; see the notes after the results.", "structure": {"cell": {"a": 6.56, "b": 8.458, "c": 4.532, "beta": 100.98}, "sites": [["V", "4g", 0, 0.3149, 0], ["P", "4i", 0.2193, 0, 0.4102], ["O", "2c", 0, 0, 0.5], ["O", "4i", 0.3698, 0, 0.711], ["O", "8j", 0.2316, 0.1503, 0.229]], "relaxed_in": "r²SCAN+U (U = 1 eV on V)", "starting_structure": "a calculated one from the Alexandria database"}, "values": {"mean_charges_e": {"V": 1.6, "P": 3.91, "O": -1.57}, "charges_of_unlike_sites_e": {"O1": -1.65, "O2": -1.56, "O3": -1.56}, "mean_basin_volumes_Å3": {"V": 11.0, "P": 2.6, "O": 13.7}}, "ground_state": {"method": "r²SCAN+U", "program": "our DFT code", "energy_above_hull_meV_per_atom": 23, "magnetic_order": "antiferromagnetic"}, "notes_on_the_results": {"notes": ["The remaining notes are on the crystal's structure and ground state.", "Another structure of this formula, one from the Materials Project in space group P2_1/c, lies 7 meV per atom below the crystal."]}, "run_times": {"this_property": ["Our DFT code, r²SCAN+U single point with Bader charges (22 atoms, 144 k-points, spin-polarised): 30 s on 16 vCPUs (AMD EPYC)."]}}